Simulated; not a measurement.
{"material": "amorphous Al₀.₉Mg₀.₁O₁.₂₄N₀.₁₄ on GaN", "family": "amorphous insulators on GaN and silicon carbide", "design": {"channel": "GaN", "host": "Al", "guest": "Mg", "share": 0.1, "nitrogen": 0.1}, "what": "one periodic stack of amorphous Al₀.₉Mg₀.₁O₁.₂₄N₀.₁₄ and GaN(0001), with two interfaces", "formula": "Al51Ga120Mg6H18N129O78", "method": "Quenched from the melt with the learned potential PET-MAD, and partly relaxed in r²SCAN with the channel's inner planes held. The barriers use this stack's line-up, HSE06 edges for the channel, and dielectric-dependent PBE0 edges for the vibrating glass. The channel is two mirrored halves, whose backs are capped with hydrogen and face each other across a gap.", "check_against_measurements": {"summary": "Barriers for holes were compared with 18 photoemission values from three groups, mostly of simple oxides on GaN. A change of insulator within one group's values was 0.63 eV off, against 1.03 eV for predicting no change, but among the metal oxides alone it was hardly better than predicting no change. Barriers for electrons failed the same check (1.6 eV off, no better than no change), and oxynitrides, the interface's own dipole and the other properties are unchecked.", "properties": {"barrier for holes": {"bar": "missed, with an error in a change of 0.63 eV, where 0.5 was allowed and predicting no change gives 1.03", "least_change_taken_as_resolved": "0.65 eV"}}, "failed": {"barrier for electrons": "an error in a change of 1.63 eV, against a bar of 0.50 and 1.60 for predicting no change"}}, "known_limit": "Against 12 measured cases on GaN and SiC, ten of this method's conduction edges were within about 0.8 eV, as often high as low. MgO's was about 3 eV too low, and that of an oxide of Al and Ti 1.5 eV too high. So a change in the barrier for electrons between insulators was no better than predicting none.", "caveats": ["By our own rule, a cell is partly crystallised if its cations' strongest Bragg peak is over half a perfect crystal's. Glassy ones have 0.15 to 0.4 of it, and some lie between.", "The hybrid's gaps of these glasses can miss those of real films by about 2 eV either way. Silica's is 9.9 eV against a measured 8.9 (Afanas'ev and Stesmans, 2000), and MgO's barriers on GaN are 2.3 eV for holes and 0.1 for electrons, against a measured 1.2 and 2.8 (Supardan and colleagues, 2019)."], "against_photoemission": "This very pair wasn't compared. In the check's Al₂O₃ on GaN, the insulator's conduction edge over the channel's valence edge is 0.13 eV above the median of 3 series of measurements (whose values span 0.8 eV), and the barrier for holes is within 0.1 eV of the median of 2 series of measurements (whose values span 0.8 eV). Nitrogen moves the valence edge, and this design may miss by another amount.", "quench_ps": 13.8, "partly_crystallised": false, "strongest_bragg_peak_of_the_cations": 0.162, "barriers_ev": {"electrons": 2.558, "holes": 0.748}, "r2scan_gap_at_one_k_point_ev": 0.748, "largest_force_left_ev_angstrom": 0.154, "structure_from_learned_potential": {"lattice_angstrom": [[9.567, 5.524, 0.0], [-9.567, 5.524, 0.0], [0.0, 0.0, 46.025]], "sites_fractional": [["Ga", 0.9984, 0.4956, 0.6104], ["Ga", 0.1675, 0.8285, 0.6094], ["Ga", 0.9983, 0.996, 0.6113], ["Ga", 0.1628, 0.3272, 0.6068], ["Ga", 0.331, 0.6583, 0.6078], ["Ga", 0.3287, 0.1625, 0.6093], ["Ga", 0.501, 0.4955, 0.6074], ["Ga", 0.6705, 0.826, 0.6113], ["Ga", 0.5003, 0.9938, 0.609], ["Ga", 0.6689, 0.3305, 0.6101], ["Ga", 0.828, 0.657, 0.6105], ["Ga", 0.8354, 0.1646, 0.6081], ["N", 0.1656, 0.6613, 0.5952], ["N", 0.334, 0.9977, 0.5961], ["N", 0.1629, 0.1599, 0.5952], ["N", 0.3319, 0.4933, 0.5947], ["N", 0.5003, 0.8266, 0.5964], ["N", 0.4998, 0.326, 0.5962], ["N", 0.6668, 0.6606, 0.5945], ["N", 0.8338, 0.9967, 0.5961], ["N", 0.6659, 0.1625, 0.5958], ["N", 0.8333, 0.4948, 0.5954], ["N", 0.9976, 0.8279, 0.5978], ["N", 0.9993, 0.3316, 0.5945], ["Ga", 0.166, 0.6656, 0.553], ["Ga", 0.3336, 0.9998, 0.5533], ["Ga", 0.1657, 0.1651, 0.5528], ["Ga", 0.3333, 0.4994, 0.5524], ["Ga", 0.5007, 0.8325, 0.5535], ["Ga", 0.5003, 0.3322, 0.5532], ["Ga", 0.6673, 0.6665, 0.5528], ["Ga", 0.8333, 0.9991, 0.5535], ["Ga", 0.6667, 0.1666, 0.5531], ["Ga", 0.8334, 0.4996, 0.5532], ["Ga", 0.9993, 0.8326, 0.554], ["Ga", 0.9995, 0.3336, 0.5525], ["N", 0.0, 0.5, 0.5393], ["N", 0.1667, 0.8333, 0.5393], ["N", 0.0, 0.0, 0.5393], ["N", 0.1667, 0.3333, 0.5393], ["N", 0.3333, 0.6667, 0.5393], ["N", 0.3333, 0.1667, 0.5393], ["N", 0.5, 0.5, 0.5393], ["N", 0.6667, 0.8333, 0.5393], ["N", 0.5, 0.0, 0.5393], ["N", 0.6667, 0.3333, 0.5393], ["N", 0.8333, 0.6667, 0.5393], ["N", 0.8333, 0.1667, 0.5393], ["Ga", 0.0, 0.5, 0.4968], ["Ga", 0.1667, 0.8333, 0.4968], ["Ga", 0.0, 0.0, 0.4968], ["Ga", 0.1667, 0.3333, 0.4968], ["Ga", 0.3333, 0.6667, 0.4968], ["Ga", 0.3333, 0.1667, 0.4968], ["Ga", 0.5, 0.5, 0.4968], ["Ga", 0.6667, 0.8333, 0.4968], ["Ga", 0.5, 0.0, 0.4968], ["Ga", 0.6667, 0.3333, 0.4968], ["Ga", 0.8333, 0.6667, 0.4968], ["Ga", 0.8333, 0.1667, 0.4968], ["N", 0.1667, 0.6667, 0.4828], ["N", 0.3333, 1.0, 0.4828], ["N", 0.1667, 0.1667, 0.4828], ["N", 0.3333, 0.5, 0.4828], ["N", 0.5, 0.8333, 0.4828], ["N", 0.5, 0.3333, 0.4828], ["N", 0.6667, 0.6667, 0.4828], ["N", 0.8333, 1.0, 0.4828], ["N", 0.6667, 0.1667, 0.4828], ["N", 0.8333, 0.5, 0.4828], ["N", 0.0, 0.8333, 0.4828], ["N", 1.0, 0.3333, 0.4828], ["Ga", 0.1667, 0.6667, 0.4403], ["Ga", 0.3333, 1.0, 0.4403], ["Ga", 0.1667, 0.1667, 0.4403], ["Ga", 0.3333, 0.5, 0.4403], ["Ga", 0.5, 0.8333, 0.4403], ["Ga", 0.5, 0.3333, 0.4403], ["Ga", 0.6667, 0.6667, 0.4403], ["Ga", 0.8333, 1.0, 0.4403], ["Ga", 0.6667, 0.1667, 0.4403], ["Ga", 0.8333, 0.5, 0.4403], ["Ga", 0.0, 0.8333, 0.4403], ["Ga", 1.0, 0.3333, 0.4403], ["N", 0.0, 0.5, 0.4264], ["N", 0.1667, 0.8333, 0.4264], ["N", 0.0, 0.0, 0.4264], ["N", 0.1667, 0.3333, 0.4264], ["N", 0.3333, 0.6667, 0.4264], ["N", 0.3333, 0.1667, 0.4264], ["N", 0.5, 0.5, 0.4264], ["N", 0.6667, 0.8333, 0.4264], ["N", 0.5, 0.0, 0.4264], ["N", 0.6667, 0.3333, 0.4264], ["N", 0.8333, 0.6667, 0.4264], ["N", 0.8333, 0.1667, 0.4264], ["Ga", 0.0, 0.5, 0.3839], ["Ga", 0.1667, 0.8333, 0.3839], ["Ga", 0.0, 0.0, 0.3839], ["Ga", 0.1667, 0.3333, 0.3839], ["Ga", 0.3333, 0.6667, 0.3839], ["Ga", 0.3333, 0.1667, 0.3839], ["Ga", 0.5, 0.5, 0.3839], ["Ga", 0.6667, 0.8333, 0.3839], ["Ga", 0.5, 0.0, 0.3839], ["Ga", 0.6667, 0.3333, 0.3839], ["Ga", 0.8333, 0.6667, 0.3839], ["Ga", 0.8333, 0.1667, 0.3839], ["N", 0.1667, 0.6667, 0.37], ["N", 0.3333, 1.0, 0.37], ["N", 0.1667, 0.1667, 0.37], ["N", 0.3333, 0.5, 0.37], ["N", 0.5, 0.8333, 0.37], ["N", 0.5, 0.3333, 0.37], ["N", 0.6667, 0.6667, 0.37], ["N", 0.8333, 1.0, 0.37], ["N", 0.6667, 0.1667, 0.37], ["N", 0.8333, 0.5, 0.37], ["N", 0.0, 0.8333, 0.37], ["N", 1.0, 0.3333, 0.37], ["H", 0.3333, 1.0, 0.3478], ["H", 0.1667, 0.1667, 0.3478], ["H", 0.3333, 0.5, 0.3478], ["H", 0.5, 0.8333, 0.3478], ["H", 0.6667, 0.6667, 0.3478], ["H", 0.6667, 0.1667, 0.3478], ["H", 0.8333, 0.5, 0.3478], ["H", 0.0, 0.8333, 0.3478], ["H", 1.0, 0.3333, 0.3478], ["Ga", 0.9997, 0.5028, 0.0023], ["Ga", 0.1726, 0.8387, 0.0004], ["Ga", 0.0126, 0.0027, 0.9975], ["Ga", 0.1735, 0.3418, 0.0032], ["Ga", 0.3385, 0.6756, 0.9992], ["Ga", 0.3379, 0.1811, 0.0001], ["Ga", 0.508, 0.5134, 0.9992], ["Ga", 0.6723, 0.8427, 0.9993], ["Ga", 0.5048, 0.0075, 0.0009], ["Ga", 0.6694, 0.3359, 0.0014], ["Ga", 0.8387, 0.6697, 1.0], ["Ga", 0.8444, 0.1703, 0.0019], ["N", 0.1703, 0.6701, 0.0133], ["N", 0.3376, 0.0105, 0.0133], ["N", 0.1677, 0.1712, 0.0143], ["N", 0.3406, 0.5109, 0.0142], ["N", 0.5041, 0.8403, 0.014], ["N", 0.506, 0.3442, 0.0136], ["N", 0.6729, 0.6761, 0.0132], ["N", 0.8434, 0.0015, 0.0129], ["N", 0.6744, 0.1697, 0.0137], ["N", 0.8333, 0.5002, 0.0156], ["N", 0.0069, 0.8381, 0.0142], ["N", 0.0051, 0.3385, 0.0155], ["Ga", 0.1676, 0.6673, 0.0564], ["Ga", 0.3336, 0.0015, 0.0562], ["Ga", 0.1658, 0.1658, 0.0566], ["Ga", 0.3351, 0.5022, 0.0566], ["Ga", 0.5006, 0.8338, 0.0564], ["Ga", 0.5007, 0.3351, 0.0564], ["Ga", 0.6677, 0.6679, 0.056], ["Ga", 0.835, 0.9991, 0.056], ["Ga", 0.6677, 0.167, 0.0567], ["Ga", 0.8331, 0.5002, 0.0572], ["Ga", 0.0007, 0.834, 0.0563], ["Ga", 0.0005, 0.3339, 0.0574], ["N", 0.0, 0.5, 0.0703], ["N", 0.1667, 0.8333, 0.0703], ["N", 0.0, 0.0, 0.0703], ["N", 0.1667, 0.3333, 0.0703], ["N", 0.3333, 0.6667, 0.0703], ["N", 0.3333, 0.1667, 0.0703], ["N", 0.5, 0.5, 0.0703], ["N", 0.6667, 0.8333, 0.0703], ["N", 0.5, 0.0, 0.0703], ["N", 0.6667, 0.3333, 0.0703], ["N", 0.8333, 0.6667, 0.0703], ["N", 0.8333, 0.1667, 0.0703], ["Ga", 0.0, 0.5, 0.1129], ["Ga", 0.1667, 0.8333, 0.1129], ["Ga", 0.0, 0.0, 0.1129], ["Ga", 0.1667, 0.3333, 0.1129], ["Ga", 0.3333, 0.6667, 0.1129], ["Ga", 0.3333, 0.1667, 0.1129], ["Ga", 0.5, 0.5, 0.1129], ["Ga", 0.6667, 0.8333, 0.1129], ["Ga", 0.5, 0.0, 0.1129], ["Ga", 0.6667, 0.3333, 0.1129], ["Ga", 0.8333, 0.6667, 0.1129], ["Ga", 0.8333, 0.1667, 0.1129], ["N", 0.1667, 0.6667, 0.1268], ["N", 0.3333, 1.0, 0.1268], ["N", 0.1667, 0.1667, 0.1268], ["N", 0.3333, 0.5, 0.1268], ["N", 0.5, 0.8333, 0.1268], ["N", 0.5, 0.3333, 0.1268], ["N", 0.6667, 0.6667, 0.1268], ["N", 0.8333, 1.0, 0.1268], ["N", 0.6667, 0.1667, 0.1268], ["N", 0.8333, 0.5, 0.1268], ["N", 0.0, 0.8333, 0.1268], ["N", 1.0, 0.3333, 0.1268], ["Ga", 0.1667, 0.6667, 0.1693], ["Ga", 0.3333, 1.0, 0.1693], ["Ga", 0.1667, 0.1667, 0.1693], ["Ga", 0.3333, 0.5, 0.1693], ["Ga", 0.5, 0.8333, 0.1693], ["Ga", 0.5, 0.3333, 0.1693], ["Ga", 0.6667, 0.6667, 0.1693], ["Ga", 0.8333, 1.0, 0.1693], ["Ga", 0.6667, 0.1667, 0.1693], ["Ga", 0.8333, 0.5, 0.1693], ["Ga", 0.0, 0.8333, 0.1693], ["Ga", 1.0, 0.3333, 0.1693], ["N", 0.0, 0.5, 0.1832], ["N", 0.1667, 0.8333, 0.1832], ["N", 0.0, 0.0, 0.1832], ["N", 0.1667, 0.3333, 0.1832], ["N", 0.3333, 0.6667, 0.1832], ["N", 0.3333, 0.1667, 0.1832], ["N", 0.5, 0.5, 0.1832], ["N", 0.6667, 0.8333, 0.1832], ["N", 0.5, 0.0, 0.1832], ["N", 0.6667, 0.3333, 0.1832], ["N", 0.8333, 0.6667, 0.1832], ["N", 0.8333, 0.1667, 0.1832], ["Ga", 0.0, 0.5, 0.2257], ["Ga", 0.1667, 0.8333, 0.2257], ["Ga", 0.0, 0.0, 0.2257], ["Ga", 0.1667, 0.3333, 0.2257], ["Ga", 0.3333, 0.6667, 0.2257], ["Ga", 0.3333, 0.1667, 0.2257], ["Ga", 0.5, 0.5, 0.2257], ["Ga", 0.6667, 0.8333, 0.2257], ["Ga", 0.5, 0.0, 0.2257], ["Ga", 0.6667, 0.3333, 0.2257], ["Ga", 0.8333, 0.6667, 0.2257], ["Ga", 0.8333, 0.1667, 0.2257], ["N", 0.1667, 0.6667, 0.2396], ["N", 0.3333, 1.0, 0.2396], ["N", 0.1667, 0.1667, 0.2396], ["N", 0.3333, 0.5, 0.2396], ["N", 0.5, 0.8333, 0.2396], ["N", 0.5, 0.3333, 0.2396], ["N", 0.6667, 0.6667, 0.2396], ["N", 0.8333, 1.0, 0.2396], ["N", 0.6667, 0.1667, 0.2396], ["N", 0.8333, 0.5, 0.2396], ["N", 0.0, 0.8333, 0.2396], ["N", 1.0, 0.3333, 0.2396], ["H", 0.3333, 1.0, 0.2618], ["H", 0.1667, 0.1667, 0.2618], ["H", 0.3333, 0.5, 0.2618], ["H", 0.5, 0.8333, 0.2618], ["H", 0.6667, 0.6667, 0.2618], ["H", 0.6667, 0.1667, 0.2618], ["H", 0.8333, 0.5, 0.2618], ["H", 0.0, 0.8333, 0.2618], ["H", 1.0, 0.3333, 0.2618], ["Al", 0.1972, 0.4738, 0.8917], ["O", 0.7259, 0.4651, 0.8591], ["O", 0.3287, 0.2321, 0.962], ["O", 0.5662, 0.8589, 0.7118], ["Al", 0.1694, 0.6578, 0.6635], ["Al", 0.8687, 0.4462, 0.7386], ["O", 0.0292, 0.3737, 0.9107], ["O", 0.7292, 0.0418, 0.7564], ["Al", 0.3178, 0.9871, 0.7705], ["O", 0.3676, 0.7269, 0.9582], ["Al", 0.5806, 0.4798, 0.8494], ["O", 0.536, 0.1517, 0.8574], ["Al", 0.8331, 0.4898, 0.9481], ["O", 0.7077, 0.3249, 0.805], ["O", 0.5098, 0.0837, 0.7578], ["O", 0.3043, 0.1584, 0.8625], ["Mg", 0.3387, 0.0016, 0.6679], ["O", 0.0097, 0.8052, 0.7225], ["O", 0.3854, 0.6708, 0.7468], ["O", 0.4469, 0.1632, 0.9162], ["Al", 0.8298, 0.4907, 0.6696], ["Al", 0.217, 0.1046, 0.9347], ["Al", 0.2802, 0.535, 0.77], ["Al", 0.0927, 0.8388, 0.8824], ["Al", 0.8237, 0.7304, 0.7326], ["O", 0.1798, 0.0398, 0.7645], ["O", 0.6234, 0.4782, 0.6953], ["O", 0.2317, 0.251, 0.9158], ["O", 0.9935, 0.7242, 0.9106], ["O", 0.8876, 0.8946, 0.752], ["O", 0.1851, 0.9835, 0.9065], ["O", 0.4945, 0.0231, 0.9602], ["O", 0.857, 0.0269, 0.6994], ["O", 0.7861, 0.7542, 0.6955], ["O", 0.3009, 0.1508, 0.6499], ["Al", 0.0645, 0.9769, 0.7347], ["O", 0.4714, 0.3547, 0.7557], ["O", 0.8912, 0.1686, 0.962], ["Al", 0.6922, 0.1757, 0.7766], ["O", 0.3458, 0.5182, 0.9153], ["Al", 0.7691, 0.5003, 0.7932], ["O", 0.2594, 0.8772, 0.7399], ["O", 0.3136, 0.6295, 0.6498], ["O", 0.8318, 0.2862, 0.8618], ["N", 0.0474, 0.9137, 0.8183], ["O", 0.7948, 0.5641, 0.7559], ["Al", 0.2037, 0.8999, 0.8228], ["O", 0.5176, 0.0014, 0.6501], ["N", 0.3684, 0.0507, 0.8094], ["Mg", 0.0256, 0.3086, 0.7806], ["Mg", 0.3899, 0.8289, 0.7281], ["Al", 0.6696, 0.9335, 0.8306], ["O", 0.658, 0.0708, 0.8111], ["O", 0.909, 0.53, 0.7039], ["O", 0.6751, 0.3324, 0.9604], ["O", 0.4978, 0.8826, 0.8465], ["O", 0.7252, 0.6213, 0.8125], ["Al", 0.7409, 0.8477, 0.8899], ["O", 0.7114, 0.6653, 0.8921], ["O", 0.4176, 0.5332, 0.7932], ["Mg", 0.4662, 0.3116, 0.6773], ["N", 0.0014, 0.4974, 0.6521], ["Al", 0.3656, 0.0567, 0.8851], ["N", 0.678, 0.1442, 0.7015], ["O", 0.9446, 0.7225, 0.8608], ["O", 0.7253, 0.1612, 0.9214], ["Al", 0.6756, 0.159, 0.6641], ["O", 0.1788, 0.3741, 0.9629], ["Al", 0.5177, 0.5988, 0.8881], ["Al", 0.3277, 0.3888, 0.9429], ["Al", 0.9122, 0.7381, 0.824], ["O", 0.2698, 0.6309, 0.8716], ["O", 0.5016, 0.3677, 0.8214], ["Al", 0.1717, 0.2953, 0.7186], ["O", 0.8421, 0.1939, 0.6486], ["N", 0.6826, 0.8048, 0.6508], ["O", 0.6345, 0.6425, 0.7418], ["Al", 0.8307, 0.596, 0.8876], ["Al", 0.5827, 0.6538, 0.808], ["O", 0.4244, 0.14, 0.6982], ["Al", 0.1625, 0.1647, 0.6695], ["Al", 0.1096, 0.7222, 0.7249], ["O", 0.4751, 0.6181, 0.6897], ["O", 0.8204, 0.4508, 0.9105], ["O", 0.1234, 0.1126, 0.7084], ["O", 0.6813, 0.3208, 0.6519], ["Al", 0.4983, 0.0299, 0.8293], ["O", 0.0064, 0.0132, 0.6525], ["O", 0.2125, 0.3727, 0.864], ["O", 0.5253, 0.6138, 0.8462], ["Al", 0.8407, 0.909, 0.6738], ["Al", 0.0949, 0.0652, 0.7965], ["Al", 0.8477, 0.3093, 0.898], ["O", 0.6779, 0.3383, 0.7348], ["O", 0.2186, 0.8004, 0.7947], ["Al", 0.4174, 0.7963, 0.8805], ["Al", 0.5574, 0.1714, 0.7226], ["Al", 0.3695, 0.1995, 0.8264], ["O", 0.3802, 0.8971, 0.9055], ["O", 0.6563, 0.8667, 0.9589], ["Al", 0.0188, 0.8056, 0.9449], ["N", 0.8676, 0.6581, 0.9613], ["O", 0.7686, 0.9087, 0.8549], ["Al", 0.7712, 0.031, 0.9377], ["Al", 0.8094, 0.9637, 0.7749], ["O", 0.1903, 0.8374, 0.959], ["O", 0.477, 0.4238, 0.8823], ["O", 0.2265, 0.7161, 0.6985], ["O", 0.2438, 0.892, 0.8604], ["Al", 0.2979, 0.293, 0.8802], ["O", 0.4854, 0.4832, 0.6474], ["Mg", 0.2757, 0.5213, 0.8335], ["N", 0.2085, 0.3552, 0.7555], ["O", 0.9677, 0.4571, 0.9625], ["Al", 0.5224, 0.6871, 0.7249], ["O", 0.1503, 0.32, 0.6479], ["O", 0.0634, 0.3425, 0.6999], ["O", 0.2003, 0.8204, 0.6485], ["O", 0.9595, 0.104, 0.7905], ["O", 0.2994, 0.3368, 0.6889], ["N", 0.5482, 0.7685, 0.9022], ["O", 0.8499, 0.9757, 0.9137], ["Al", 0.0928, 0.6233, 0.7893], ["Al", 0.7037, 0.3032, 0.8444], ["O", 0.0482, 0.5889, 0.7514], ["Al", 0.7248, 0.0299, 0.7177], ["O", 0.6723, 0.8354, 0.7992], ["Al", 0.001, 0.3333, 0.6655], ["Al", 0.3475, 0.3493, 0.7781], ["Al", 0.3515, 0.8698, 0.9432], ["Mg", 0.5185, 0.8085, 0.6693], ["Al", 0.6513, 0.6263, 0.6711], ["Al", 0.0181, 0.3394, 0.9487], ["Al", 0.5046, 0.7079, 0.9411], ["Al", 0.6161, 0.4615, 0.7352], ["O", 0.9416, 0.6078, 0.8066], ["O", 0.4841, 0.5435, 0.9594], ["O", 0.7895, 0.6061, 0.6494], ["N", 0.1572, 0.5087, 0.7992], ["O", 0.8633, 0.3162, 0.7639], ["O", 0.2463, 0.2263, 0.8063], ["Al", 0.5827, 0.1789, 0.9373], ["O", 0.063, 0.9842, 0.958], ["Al", 0.3436, 0.4873, 0.6667]]}, "structure_after_r2scan": {"lattice_angstrom": [[9.567, 5.524, 0.0], [-9.567, 5.524, 0.0], [0.0, 0.0, 46.025]], "sites_fractional": [["Ga", 0.9959, 0.4946, 0.6097], ["Ga", 0.1653, 0.8283, 0.6092], ["Ga", 0.9957, 0.9951, 0.6114], ["Ga", 0.1603, 0.326, 0.607], ["Ga", 0.328, 0.6571, 0.6083], ["Ga", 0.3259, 0.1609, 0.61], ["Ga", 0.4983, 0.495, 0.608], ["Ga", 0.6667, 0.8248, 0.6123], ["Ga", 0.4967, 0.9925, 0.6095], ["Ga", 0.6656, 0.3286, 0.61], ["Ga", 0.8244, 0.6553, 0.6105], ["Ga", 0.8324, 0.1635, 0.6085], ["N", 0.1638, 0.661, 0.5949], ["N", 0.3319, 0.9975, 0.596], ["N", 0.161, 0.1591, 0.5952], ["N", 0.3295, 0.4924, 0.5948], ["N", 0.4972, 0.8258, 0.5967], ["N", 0.4969, 0.3255, 0.5965], ["N", 0.6638, 0.6603, 0.5948], ["N", 0.8309, 0.9955, 0.5964], ["N", 0.6631, 0.1608, 0.5958], ["N", 0.8298, 0.4933, 0.5952], ["N", 0.9947, 0.8268, 0.5977], ["N", 0.9966, 0.3297, 0.5944], ["Ga", 0.1661, 0.6658, 0.553], ["Ga", 0.3335, 1.0, 0.5535], ["Ga", 0.1656, 0.165, 0.5531], ["Ga", 0.3331, 0.4994, 0.5526], ["Ga", 0.5004, 0.8325, 0.5539], ["Ga", 0.4999, 0.3321, 0.5536], ["Ga", 0.6669, 0.6666, 0.5532], ["Ga", 0.833, 0.9991, 0.5539], ["Ga", 0.6663, 0.1662, 0.5533], ["Ga", 0.833, 0.4995, 0.5533], ["Ga", 0.9987, 0.8324, 0.5542], ["Ga", 0.9993, 0.3334, 0.5526], ["N", 0.0, 0.5, 0.5393], ["N", 0.1667, 0.8333, 0.5393], ["N", 0.0, 0.0, 0.5393], ["N", 0.1667, 0.3333, 0.5393], ["N", 0.3333, 0.6667, 0.5393], ["N", 0.3333, 0.1667, 0.5393], ["N", 0.5, 0.5, 0.5393], ["N", 0.6667, 0.8333, 0.5393], ["N", 0.5, 0.0, 0.5393], ["N", 0.6667, 0.3333, 0.5393], ["N", 0.8333, 0.6667, 0.5393], ["N", 0.8333, 0.1667, 0.5393], ["Ga", 0.0, 0.5, 0.4968], ["Ga", 0.1667, 0.8333, 0.4968], ["Ga", 0.0, 0.0, 0.4968], ["Ga", 0.1667, 0.3333, 0.4968], ["Ga", 0.3333, 0.6667, 0.4968], ["Ga", 0.3333, 0.1667, 0.4968], ["Ga", 0.5, 0.5, 0.4968], ["Ga", 0.6667, 0.8333, 0.4968], ["Ga", 0.5, 0.0, 0.4968], ["Ga", 0.6667, 0.3333, 0.4968], ["Ga", 0.8333, 0.6667, 0.4968], ["Ga", 0.8333, 0.1667, 0.4968], ["N", 0.1667, 0.6667, 0.4828], ["N", 0.3333, 1.0, 0.4828], ["N", 0.1667, 0.1667, 0.4828], ["N", 0.3333, 0.5, 0.4828], ["N", 0.5, 0.8333, 0.4828], ["N", 0.5, 0.3333, 0.4828], ["N", 0.6667, 0.6667, 0.4828], ["N", 0.8333, 1.0, 0.4828], ["N", 0.6667, 0.1667, 0.4828], ["N", 0.8333, 0.5, 0.4828], ["N", 0.0, 0.8333, 0.4828], ["N", 1.0, 0.3333, 0.4828], ["Ga", 0.1667, 0.6667, 0.4403], ["Ga", 0.3333, 1.0, 0.4403], ["Ga", 0.1667, 0.1667, 0.4403], ["Ga", 0.3333, 0.5, 0.4403], ["Ga", 0.5, 0.8333, 0.4403], ["Ga", 0.5, 0.3333, 0.4403], ["Ga", 0.6667, 0.6667, 0.4403], ["Ga", 0.8333, 1.0, 0.4403], ["Ga", 0.6667, 0.1667, 0.4403], ["Ga", 0.8333, 0.5, 0.4403], ["Ga", 0.0, 0.8333, 0.4403], ["Ga", 1.0, 0.3333, 0.4403], ["N", 0.0, 0.5, 0.4264], ["N", 0.1667, 0.8333, 0.4264], ["N", 0.0, 0.0, 0.4264], ["N", 0.1667, 0.3333, 0.4264], ["N", 0.3333, 0.6667, 0.4264], ["N", 0.3333, 0.1667, 0.4264], ["N", 0.5, 0.5, 0.4264], ["N", 0.6667, 0.8333, 0.4264], ["N", 0.5, 0.0, 0.4264], ["N", 0.6667, 0.3333, 0.4264], ["N", 0.8333, 0.6667, 0.4264], ["N", 0.8333, 0.1667, 0.4264], ["Ga", 0.0, 0.5, 0.3839], ["Ga", 0.1667, 0.8333, 0.3839], ["Ga", 0.0, 0.0, 0.3839], ["Ga", 0.1667, 0.3333, 0.3839], ["Ga", 0.3333, 0.6667, 0.3839], ["Ga", 0.3333, 0.1667, 0.3839], ["Ga", 0.5, 0.5, 0.3839], ["Ga", 0.6667, 0.8333, 0.3839], ["Ga", 0.5, 0.0, 0.3839], ["Ga", 0.6667, 0.3333, 0.3839], ["Ga", 0.8333, 0.6667, 0.3839], ["Ga", 0.8333, 0.1667, 0.3839], ["N", 0.1667, 0.6667, 0.37], ["N", 0.3333, 1.0, 0.37], ["N", 0.1667, 0.1667, 0.37], ["N", 0.3333, 0.5, 0.37], ["N", 0.5, 0.8333, 0.37], ["N", 0.5, 0.3333, 0.37], ["N", 0.6667, 0.6667, 0.37], ["N", 0.8333, 1.0, 0.37], ["N", 0.6667, 0.1667, 0.37], ["N", 0.8333, 0.5, 0.37], ["N", 0.0, 0.8333, 0.37], ["N", 1.0, 0.3333, 0.37], ["H", 0.3333, 1.0, 0.3478], ["H", 0.1667, 0.1667, 0.3478], ["H", 0.3333, 0.5, 0.3478], ["H", 0.5, 0.8333, 0.3478], ["H", 0.6667, 0.6667, 0.3478], ["H", 0.6667, 0.1667, 0.3478], ["H", 0.8333, 0.5, 0.3478], ["H", 0.0, 0.8333, 0.3478], ["H", 1.0, 0.3333, 0.3478], ["Ga", 0.9979, 0.5032, 0.0018], ["Ga", 0.1703, 0.8389, 0.9998], ["Ga", 0.0137, 0.0038, 0.9971], ["Ga", 0.1712, 0.3418, 0.003], ["Ga", 0.3369, 0.6758, 0.999], ["Ga", 0.3367, 0.1824, 0.0003], ["Ga", 0.5059, 0.5133, 0.9989], ["Ga", 0.6709, 0.8435, 0.9992], ["Ga", 0.503, 0.0076, 0.0008], ["Ga", 0.6681, 0.3371, 0.0011], ["Ga", 0.8389, 0.6727, 0.9991], ["Ga", 0.8423, 0.1699, 0.0016], ["N", 0.1689, 0.6705, 0.0131], ["N", 0.3362, 0.0108, 0.0132], ["N", 0.1669, 0.1725, 0.0145], ["N", 0.3387, 0.5109, 0.0142], ["N", 0.5026, 0.8407, 0.0141], ["N", 0.5056, 0.3453, 0.0138], ["N", 0.6715, 0.6767, 0.013], ["N", 0.8429, 0.0023, 0.0128], ["N", 0.6729, 0.1705, 0.0135], ["N", 0.8323, 0.5016, 0.0152], ["N", 0.0066, 0.8392, 0.0144], ["N", 0.0029, 0.3386, 0.0154], ["Ga", 0.1674, 0.6674, 0.0561], ["Ga", 0.3331, 0.0014, 0.056], ["Ga", 0.1656, 0.166, 0.0565], ["Ga", 0.3348, 0.5022, 0.0565], ["Ga", 0.5004, 0.8339, 0.0563], ["Ga", 0.5007, 0.3354, 0.0563], ["Ga", 0.6675, 0.6679, 0.0557], ["Ga", 0.8352, 0.9993, 0.0558], ["Ga", 0.6675, 0.1672, 0.0565], ["Ga", 0.8329, 0.5005, 0.0568], ["Ga", 0.0006, 0.8342, 0.0561], ["Ga", 0.0002, 0.334, 0.0572], ["N", 0.0, 0.5, 0.0703], ["N", 0.1667, 0.8333, 0.0703], ["N", 0.0, 0.0, 0.0703], ["N", 0.1667, 0.3333, 0.0703], ["N", 0.3333, 0.6667, 0.0703], ["N", 0.3333, 0.1667, 0.0703], ["N", 0.5, 0.5, 0.0703], ["N", 0.6667, 0.8333, 0.0703], ["N", 0.5, 0.0, 0.0703], ["N", 0.6667, 0.3333, 0.0703], ["N", 0.8333, 0.6667, 0.0703], ["N", 0.8333, 0.1667, 0.0703], ["Ga", 0.0, 0.5, 0.1129], ["Ga", 0.1667, 0.8333, 0.1129], ["Ga", 0.0, 0.0, 0.1129], ["Ga", 0.1667, 0.3333, 0.1129], ["Ga", 0.3333, 0.6667, 0.1129], ["Ga", 0.3333, 0.1667, 0.1129], ["Ga", 0.5, 0.5, 0.1129], ["Ga", 0.6667, 0.8333, 0.1129], ["Ga", 0.5, 0.0, 0.1129], ["Ga", 0.6667, 0.3333, 0.1129], ["Ga", 0.8333, 0.6667, 0.1129], ["Ga", 0.8333, 0.1667, 0.1129], ["N", 0.1667, 0.6667, 0.1268], ["N", 0.3333, 1.0, 0.1268], ["N", 0.1667, 0.1667, 0.1268], ["N", 0.3333, 0.5, 0.1268], ["N", 0.5, 0.8333, 0.1268], ["N", 0.5, 0.3333, 0.1268], ["N", 0.6667, 0.6667, 0.1268], ["N", 0.8333, 1.0, 0.1268], ["N", 0.6667, 0.1667, 0.1268], ["N", 0.8333, 0.5, 0.1268], ["N", 0.0, 0.8333, 0.1268], ["N", 1.0, 0.3333, 0.1268], ["Ga", 0.1667, 0.6667, 0.1693], ["Ga", 0.3333, 1.0, 0.1693], ["Ga", 0.1667, 0.1667, 0.1693], ["Ga", 0.3333, 0.5, 0.1693], ["Ga", 0.5, 0.8333, 0.1693], ["Ga", 0.5, 0.3333, 0.1693], ["Ga", 0.6667, 0.6667, 0.1693], ["Ga", 0.8333, 1.0, 0.1693], ["Ga", 0.6667, 0.1667, 0.1693], ["Ga", 0.8333, 0.5, 0.1693], ["Ga", 0.0, 0.8333, 0.1693], ["Ga", 1.0, 0.3333, 0.1693], ["N", 0.0, 0.5, 0.1832], ["N", 0.1667, 0.8333, 0.1832], ["N", 0.0, 0.0, 0.1832], ["N", 0.1667, 0.3333, 0.1832], ["N", 0.3333, 0.6667, 0.1832], ["N", 0.3333, 0.1667, 0.1832], ["N", 0.5, 0.5, 0.1832], ["N", 0.6667, 0.8333, 0.1832], ["N", 0.5, 0.0, 0.1832], ["N", 0.6667, 0.3333, 0.1832], ["N", 0.8333, 0.6667, 0.1832], ["N", 0.8333, 0.1667, 0.1832], ["Ga", 0.0, 0.5, 0.2257], ["Ga", 0.1667, 0.8333, 0.2257], ["Ga", 0.0, 0.0, 0.2257], ["Ga", 0.1667, 0.3333, 0.2257], ["Ga", 0.3333, 0.6667, 0.2257], ["Ga", 0.3333, 0.1667, 0.2257], ["Ga", 0.5, 0.5, 0.2257], ["Ga", 0.6667, 0.8333, 0.2257], ["Ga", 0.5, 0.0, 0.2257], ["Ga", 0.6667, 0.3333, 0.2257], ["Ga", 0.8333, 0.6667, 0.2257], ["Ga", 0.8333, 0.1667, 0.2257], ["N", 0.1667, 0.6667, 0.2396], ["N", 0.3333, 1.0, 0.2396], ["N", 0.1667, 0.1667, 0.2396], ["N", 0.3333, 0.5, 0.2396], ["N", 0.5, 0.8333, 0.2396], ["N", 0.5, 0.3333, 0.2396], ["N", 0.6667, 0.6667, 0.2396], ["N", 0.8333, 1.0, 0.2396], ["N", 0.6667, 0.1667, 0.2396], ["N", 0.8333, 0.5, 0.2396], ["N", 0.0, 0.8333, 0.2396], ["N", 1.0, 0.3333, 0.2396], ["H", 0.3333, 1.0, 0.2618], ["H", 0.1667, 0.1667, 0.2618], ["H", 0.3333, 0.5, 0.2618], ["H", 0.5, 0.8333, 0.2618], ["H", 0.6667, 0.6667, 0.2618], ["H", 0.6667, 0.1667, 0.2618], ["H", 0.8333, 0.5, 0.2618], ["H", 0.0, 0.8333, 0.2618], ["H", 1.0, 0.3333, 0.2618], ["Al", 0.1892, 0.4723, 0.8919], ["O", 0.7169, 0.4616, 0.8593], ["O", 0.3315, 0.2392, 0.9627], ["O", 0.5697, 0.8609, 0.7141], ["Al", 0.1609, 0.6561, 0.6634], ["Al", 0.8652, 0.4459, 0.7383], ["O", 0.0201, 0.3708, 0.9105], ["O", 0.7167, 0.0352, 0.7567], ["Al", 0.3098, 0.9914, 0.7712], ["O", 0.3646, 0.727, 0.9583], ["Al", 0.5707, 0.475, 0.8503], ["O", 0.5267, 0.1448, 0.8591], ["Al", 0.8313, 0.494, 0.9474], ["O", 0.6985, 0.323, 0.8051], ["O", 0.5097, 0.0843, 0.7592], ["O", 0.2939, 0.1529, 0.8635], ["Mg", 0.3324, 0.9937, 0.6708], ["O", 0.0177, 0.8058, 0.7241], ["O", 0.3925, 0.684, 0.751], ["O", 0.4225, 0.1491, 0.9186], ["Al", 0.8242, 0.4845, 0.6683], ["Al", 0.2311, 0.1075, 0.9345], ["Al", 0.2752, 0.5384, 0.771], ["Al", 0.0817, 0.8315, 0.8821], ["Al", 0.8247, 0.728, 0.7324], ["O", 0.1744, 0.0397, 0.7641], ["O", 0.6119, 0.4757, 0.6959], ["O", 0.2274, 0.2472, 0.9165], ["O", 0.9879, 0.7124, 0.9101], ["O", 0.8829, 0.8934, 0.7514], ["O", 0.1668, 0.97, 0.908], ["O", 0.4922, 0.0234, 0.9603], ["O", 0.8561, 0.028, 0.6991], ["O", 0.7921, 0.7533, 0.6951], ["O", 0.2962, 0.1489, 0.6504], ["Al", 0.0593, 0.9763, 0.7342], ["O", 0.4708, 0.36, 0.7579], ["O", 0.8826, 0.1682, 0.9615], ["Al", 0.6902, 0.1828, 0.7777], ["O", 0.337, 0.5148, 0.9154], ["Al", 0.7598, 0.4981, 0.7925], ["O", 0.2824, 0.8826, 0.7413], ["O", 0.3058, 0.6256, 0.6496], ["O", 0.8223, 0.2829, 0.8615], ["N", 0.0379, 0.9102, 0.8178], ["O", 0.7928, 0.5664, 0.7553], ["Al", 0.1932, 0.8957, 0.8228], ["O", 0.5127, 0.002, 0.6505], ["N", 0.3591, 0.049, 0.8101], ["Mg", 0.0219, 0.3089, 0.7803], ["Mg", 0.4581, 0.8838, 0.7455], ["Al", 0.6626, 0.9328, 0.8308], ["O", 0.6497, 0.0702, 0.8118], ["O", 0.8891, 0.5076, 0.7026], ["O", 0.6696, 0.3345, 0.9601], ["O", 0.4894, 0.8786, 0.8465], ["O", 0.7162, 0.6185, 0.812], ["Al", 0.7337, 0.8443, 0.8901], ["O", 0.7039, 0.662, 0.8931], ["O", 0.4081, 0.5299, 0.7949], ["Mg", 0.4583, 0.3102, 0.6777], ["N", 0.9957, 0.4951, 0.6511], ["Al", 0.3566, 0.0491, 0.8848], ["N", 0.6717, 0.1424, 0.7022], ["O", 0.9335, 0.72, 0.8606], ["O", 0.7137, 0.1588, 0.9209], ["Al", 0.6701, 0.1572, 0.6647], ["O", 0.1719, 0.3724, 0.9629], ["Al", 0.5088, 0.5945, 0.8889], ["Al", 0.3214, 0.3875, 0.943], ["Al", 0.9028, 0.7346, 0.8236], ["O", 0.262, 0.6292, 0.8721], ["O", 0.4912, 0.3605, 0.8231], ["Al", 0.1675, 0.2965, 0.7185], ["O", 0.8363, 0.1919, 0.6488], ["N", 0.6749, 0.8034, 0.652], ["O", 0.6321, 0.6436, 0.741], ["Al", 0.8223, 0.5928, 0.8875], ["Al", 0.5744, 0.6513, 0.8088], ["O", 0.4187, 0.1425, 0.6995], ["Al", 0.1569, 0.1643, 0.6695], ["Al", 0.1327, 0.7355, 0.7271], ["O", 0.4668, 0.6193, 0.6909], ["O", 0.8094, 0.4457, 0.9103], ["O", 0.1199, 0.1128, 0.7083], ["O", 0.6753, 0.3169, 0.6514], ["Al", 0.4888, 0.0266, 0.8299], ["O", 0.0018, 0.0115, 0.6524], ["O", 0.2048, 0.37, 0.8646], ["O", 0.5191, 0.6105, 0.8471], ["Al", 0.8374, 0.9073, 0.674], ["Al", 0.0849, 0.0617, 0.7962], ["Al", 0.8386, 0.3065, 0.8976], ["O", 0.6707, 0.337, 0.737], ["O", 0.2087, 0.7972, 0.7949], ["Al", 0.4112, 0.793, 0.8805], ["Al", 0.5536, 0.1738, 0.7231], ["Al", 0.3548, 0.1953, 0.827], ["O", 0.3766, 0.8977, 0.9051], ["O", 0.6514, 0.8675, 0.9591], ["Al", 0.0241, 0.8128, 0.9428], ["N", 0.8714, 0.6647, 0.9606], ["O", 0.76, 0.9064, 0.8553], ["Al", 0.7623, 0.0297, 0.9374], ["Al", 0.8013, 0.9588, 0.7746], ["O", 0.1904, 0.8373, 0.9588], ["O", 0.4684, 0.4192, 0.8833], ["O", 0.2174, 0.7133, 0.6975], ["O", 0.2335, 0.8887, 0.8605], ["Al", 0.2885, 0.2893, 0.8807], ["O", 0.4806, 0.4857, 0.6479], ["Mg", 0.2653, 0.5168, 0.8337], ["N", 0.2071, 0.3609, 0.7551], ["O", 0.9621, 0.456, 0.9623], ["Al", 0.5139, 0.6865, 0.7261], ["O", 0.1428, 0.3156, 0.6476], ["O", 0.0578, 0.3405, 0.6997], ["O", 0.1965, 0.82, 0.648], ["O", 0.9505, 0.1014, 0.79], ["O", 0.2937, 0.3375, 0.6888], ["N", 0.5413, 0.7662, 0.9025], ["O", 0.8413, 0.9735, 0.9139], ["Al", 0.0835, 0.6198, 0.7893], ["Al", 0.6931, 0.2998, 0.8446], ["O", 0.0464, 0.5905, 0.7509], ["Al", 0.7262, 0.0324, 0.7175], ["O", 0.663, 0.8331, 0.7994], ["Al", 0.9958, 0.3321, 0.6654], ["Al", 0.3397, 0.3501, 0.7785], ["Al", 0.3502, 0.87, 0.9429], ["Mg", 0.5095, 0.809, 0.6722], ["Al", 0.648, 0.6252, 0.672], ["Al", 0.0116, 0.3377, 0.9483], ["Al", 0.5013, 0.7077, 0.9414], ["Al", 0.6105, 0.4622, 0.7355], ["O", 0.9314, 0.6036, 0.8064], ["O", 0.4793, 0.5442, 0.9594], ["O", 0.7807, 0.6001, 0.649], ["N", 0.1483, 0.5064, 0.7997], ["O", 0.8598, 0.3162, 0.764], ["O", 0.2354, 0.2236, 0.8061], ["Al", 0.5742, 0.1792, 0.9375], ["O", 0.071, 0.989, 0.9587], ["Al", 0.3398, 0.4901, 0.6674]]}, "definitions": "The barrier for holes is the channel's valence edge less the insulator's, and that for electrons is the insulator's conduction edge less the channel's. By our own rule, the glass's valence edge passes over one filled level for every 20 anions, which in oxides usually puts it 0.2 to 0.7 eV under the highest, and with nitrogen can put it further. Its conduction edge passes over up to as many empty levels that are spread over fewer than ten atoms.", "run_times": ["r²SCAN and HSE06 on the channel's crystal (4 atoms): 11 s on 16 vCPUs (Intel Xeon).", "melt, quench and vibrations of the glass with PET-MAD, 6 runs (124 atoms): 2,934 to 4,886 s each on 4 vCPUs (AMD EPYC).", "r²SCAN relaxation of the glass in the DFT code, 6 runs (124 atoms): 130 to 419 s each on 16 vCPUs (Intel Xeon).", "levels of the glass in the DFT code, once with HSE06 and twice with dielectric-dependent PBE0, 6 runs (124 atoms): 230 to 488 s each on 16 vCPUs (Intel Xeon).", "melt and quench of the insulator on the channel with PET-MAD, 10 runs (312 atoms): 1,017 to 2,799 s each on 16 vCPUs (AMD EPYC, Intel Xeon).", "r²SCAN relaxation of the stack in the DFT code, 10 runs (402 atoms): 338 to 903 s each on 16 vCPUs (Intel Xeon)."]}